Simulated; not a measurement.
{"formula": "Sr2CoO4", "space_group": "I4/mmm", "property": "plasma frequency and Fermi velocity", "method": {"name": "r²SCAN+U (U = 2.3 eV on Co)", "program": "The DFT code and BoltzTraP2 26.3.1", "known_error": "In our tests on 28 metals, its plasma frequencies missed the measured ones by 13% in the median and were mostly too high, most of all in the magnets Fe and FeSn, at 1.7 and 2.6 times the measured."}, "notes": ["BoltzTraP2 interpolated the bands from 525 irreducible k-points. The sums over the Fermi surface are at 300 K, without spin–orbit coupling. The plasma frequency is Drude's, unscreened. All electrons are taken to have one mean free path λ, which isn't calculated. Correlations that make electrons heavier are left out.", "These figures depend on the U, and this method can leave a real Mott insulator metallic.", "These are the figures of the magnetic order that is given, and can change much with that order.", "The remaining notes are on the crystal's structure and ground state.", "A real form can lie above another if it is made at high pressure or temperature. DFT can also misrank two forms, as r²SCAN puts rutile above anatase, and hcp Co above bcc.", "r²SCAN+U can choose the wrong magnetic order, or give one to a crystal that really has none."], "caution": "The crystal's structure or ground state is in some doubt; see the notes after the results.", "structure": {"cell": {"a": 3.884, "c": 12.195}, "sites": [["Sr", "4e", 0, 0, 0.3605], ["Co", "2a", 0, 0, 0], ["O", "4c", 0, 0.5, 0], ["O", "4e", 0, 0, 0.1549]], "relaxed_in": "r²SCAN+U (U = 2.3 eV on Co)", "starting_structure": "a calculated one from the Materials Project"}, "values": {"plasma_frequency_eV": 2.45, "rms_fermi_velocity_1e5_m_per_s": 5.73, "resistivity_times_mean_free_path_1e-16_ohm_m2": 47.6, "lowest_plasma_frequency_eV": 0.7, "highest_plasma_frequency_eV": 2.95, "resistivity_times_mean_free_path_along_best_axis_1e-16_ohm_m2": 32.7, "resistivity_times_mean_free_path_along_worst_axis_1e-16_ohm_m2": 507, "spin_polarisation_of_current_percent": 100}, "ground_state": {"method": "r²SCAN+U", "program": "dft", "energy_above_hull_meV_per_atom": 11, "magnetic_order": "ferromagnetic", "kind_of_order_is_decided_in_this_method": false}, "notes_on_the_results": {"notes": ["The plasma frequency is 2.95 eV in the ab plane and 0.70 along c, with a root mean square of 2.45.", "The resistivity times λ is 32.7 × 10⁻¹⁶ Ω m² in the ab plane and 507 along c, with a harmonic mean of 47.6.", "The mean plasma frequency is 2.45 eV for the majority spin and 0.00 eV for the minority spin, which add in squares. In these sums the two spins have 0.09 and 0.00 states per eV and atom. With one relaxation time, the current's spin polarisation is 100%, in favour of the majority spin.", "The remaining notes are on the crystal's structure and ground state.", "One compound that might be among its lowest competing phases, Sr₅Co₄O₁₂ (from the Materials Project, space group P-3c1, with 126 atoms in its primitive cell), went uncalculated, so the energy above the hull may be too low.", "Another structure of this formula, one from the Materials Project in space group C2/m, lies 11 meV per atom below the crystal.", "The magnetic order is undecided, since the lowest states are too close to rank with confidence.", "The Co ions lie on a symmetry axis and, by a rough count from the net moment, may have their d level partly filled, and no run started from a Jahn–Teller distortion that alternates from ion to ion. So r²SCAN+U could have missed a gap that needs such a distortion, or an order of the orbitals or charges.", "The crystal comes out as a metal with its U, which suits insulators: a U favours moments, and an order of charges or orbitals that would open a gap can be missed."]}, "run_times": {"this_property": ["r²SCAN+U single point with band energies, 5 runs (7 atoms, 1,600 k-points, spin-polarised): from 16 s (bands at 87 k-points) to 24 s (bands at 525 k-points) on 16 vCPUs (AMD EPYC), summing to 92 s.", "BoltzTraP2, band interpolation and Boltzmann transport, 3 runs (7 atoms, 2 bands): from 2 s (87 irreducible k-points) to 5 s (525 irreducible k-points) on 4 vCPUs (AMD EPYC), summing to 9 s.", "Together these used 25 vCPU-minutes."]}}